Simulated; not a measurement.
{"formula": "Pt5Se4", "space_group": "P2_1/c", "property": "relaxed structure and ground state", "method": {"name": "r²SCAN", "program": "dft", "spin_orbit_shift_from": {"band gap": "r²SCAN+SOC", "formation energy": "r²SCAN+SOC"}, "in_general": "The crystal is relaxed with density functional theory in a plane-wave PAW code, using r²SCAN, a meta-GGA functional, with spin. DFT starts from a learned potential's guess (PET-MAD or PET-OMat) where that lies near the starting structure, and from the starting structure too where the guess goes far. A few collinear magnetic orders are tried wherever a moment survives, and the relaxation keeps the starting symmetry unless such an order lowers it. All this is at 0 K, for perfectly ordered crystals, without zero-point energy, spin–orbit coupling, a Hubbard U or long-range dispersion forces."}, "structure": {"cell": {"a": 6.622, "b": 4.648, "c": 11.21, "beta": 101.6}, "sites": [["Pt", "2a", 0, 0, 0], ["Pt", "4e", 0.2232, 0.1616, 0.673], ["Pt", "4e", 0.3315, 0.6684, 0.0023], ["Se", "4e", 0.0887, 0.135, 0.3622], ["Se", "4e", 0.4861, 0.5399, 0.3559]], "relaxed_in": "r²SCAN", "starting_structure": "a measured one from the Crystallography Open Database", "before_relaxation": {"space_group": "P2_1/c", "cell": {"a": 6.577, "b": 4.61, "c": 11.122, "beta": 101.59}, "sites": [["Pt", "2a", 0, 0, 0], ["Pt", "4e", 0.223, 0.163, 0.674], ["Pt", "4e", 0.331, 0.67, 0.003], ["Se", "4e", 0.089, 0.132, 0.364], ["Se", "4e", 0.491, 0.532, 0.359]]}}, "values": {"volume_Å3_per_atom": 18.78, "density_g_per_cm3": 12.69, "formation_energy_eV_per_atom": -0.375, "cohesive_energy_eV_per_atom": 4.65, "band_gap_eV": 0.0, "formation_energy_with_spin_orbit_eV_per_atom": -0.349, "band_gap_with_spin_orbit_eV": 0.0, "magnetic_order": "none"}, "measured": ["Measured at an unlisted temperature: a = 6.577 Å, b = 4.610 Å, c = 11.122 Å and β = 101.59° (Matković and Schubert, Journal of the Less Common Metals, 1977; COD 9012387). The relaxed volume is 2.3% larger. In the measured cell, the relaxed fractional coordinates put every atom within 0.06 Å of its measured place."], "notes_on_the_results": {"notes": ["Relaxed Pt₅Se₄: space group P2_1/c, 18 atoms in the primitive cell, 18.78 Å³ per atom, 12.69 g/cm³", "Neighbours: Pt1 has 2 Se at 2.44 Å and 4 Pt (2 at 2.68 and 2 at 2.70 Å). Pt2 has 4 Se (2 at 2.45, 1 at 2.58 and 1 at 2.63 Å) and 2 Pt at 2.66 and 2.70 Å [PtSe₄, with angles of 77 to 163°; 1 more Se at 3.42 Å]. Pt3 has 3 Se (1 at 2.46, 1 at 2.49 and 1 at 2.50 Å) and 3 Pt (1 at 2.66, 1 at 2.68 and 1 at 2.74 Å). Se1 has 4 Pt at 2.44 to 2.63 Å. Se2 has 4 Pt at 2.45 to 2.58 Å.", "Formation energy: −0.375 eV per atom, from fcc Pt (space group Fm-3m) and trigonal Se (space group P3_121).", "Magnetism: no moments. No lower state came from starting with parallel spins.", "Band gap (r²SCAN): none, so it is a metal. The density of states at the Fermi level, averaged over about 0.1 eV, is 0.31 per eV per atom.", "In r²SCAN it is a metal with spin–orbit coupling and without it. The coupling hardly changes the density of states at the Fermi level.", "In r²SCAN the coupling raises the formation energy by 0.026 eV per atom, to −0.349."]}, "run_times": {"this_calculation": ["r²SCAN single point, 4 runs (18 atoms): from 33 s (108 k-points, spin-polarised, light settings) to 2.2 min (288 k-points) on 4 vCPUs, summing to 5.3 min.", "r²SCAN single point (18 atoms, 108 k-points, light settings): 14 s on 16 vCPUs (Intel Xeon Platinum 8259CL).", "r²SCAN relaxation (18 atoms, 120 k-points, 6 steps): 19 s on 16 vCPUs (AMD EPYC).", "r²SCAN single point with band energies (18 atoms, 144 k-points, bands at 213 k-points): 2.4 min on 4 vCPUs (Intel Xeon Platinum 8259CL).", "r²SCAN single point with density of states (18 atoms, 60 k-points, 480-point k-mesh for the density of states): 3 s on one H100 GPU.", "r²SCAN+SOC single point with density of states (18 atoms, 60 k-points, 480-point k-mesh for the density of states): 5 s on one H100 GPU.", "Together these used 40 vCPU-minutes and 8 s of an H100."]}}